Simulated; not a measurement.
{"material": "A free film of polar orthorhombic (Pca2₁) HfO2 with (100) faces, 6 layers of cations thick, at -3% biaxial strain, bare", "series": ["A free film of polar orthorhombic (Pca2₁) HfO2 with (100) faces, 6 layers of cations thick, bare. What changes is the strain.", "A free film of HfO2 with faces that come from the fluorite cube's {100}, 6 layers of cations thick, at -3% biaxial strain, bare. What changes is the phase and its face.", "A free film of a compound in the phase polar orthorhombic (Pca2₁) with (100) faces, 6 layers of cations thick, at -3% biaxial strain, bare. What changes is the compound."], "method": "Plane-wave PAW DFT in VASP 6.6.1, with static nuclei and a 600 eV cutoff, on a neutral periodic film of Hf12O24 with 14 Å of vacuum and a dipole correction. It was cut from the crystal's r²SCAN+rVV10 structure (indexed on a cell of 5.225, 5.015 and 5.038 Å at 90.0°, 90.0° and 90.0°), with a face of 4.864 × 4.887 Å at 90.0°. Energies are on a 2×2 k-mesh that is shifted off Γ. Levels are on a 2×2 one with Γ, which can miss a band's edge, and so are HSE06's energies, as differences from r²SCAN+rVV10's. One-shot HSE06 is HSE06's energy and levels on r²SCAN+rVV10's orbitals, without self-consistency. There is no vibrational energy, substrate or electrode. The learned potential PET-MAD, with an electrostatic term of ours, relaxed 152 arrangements of a face on 1 cut between the layers of cations, with the inside held, and then 10 whole films. It also relaxed 22 starts made from the forms that like films take at another thickness or strain, in a smaller cell or in a like compound. With steps from PET-MAD, r²SCAN+rVV10 relaxed 1 structure. No larger cell was searched, and no other phase unless this film or a like one fell into it. Every atom was free, with no symmetry. The other functionals' values are single points on that structure and on its crystal's. By our own marks, a film keeps its phase if at most a twentieth of its middle layers' bonds break, as few are new, and as vectors they lie within 0.35 Å of the crystal's on average. A bond that moves by over 1.2 Å counts as broken.", "known_errors": ["r²SCAN+rVV10's bare surface energies, as means over Wulff shapes, against 17 measured on oxides, nearly all by calorimetry on powders: 28% off on average (our mark is 25%), and 7 are too large in size; the changes between them are 79% off (mark 50%), and 37 of 49 go the right way. This missed our marks. The measurements disagree too: monoclinic ZrO2 has 3.45 J/m² by its heat of solution (Radha et al., 2009), and 1.93 by that of adsorbing water (Drazin and Castro, 2015).", "r²SCAN+rVV10's shifts of the outer atoms, against 18 from diffraction on TiO2, Al2O3, MgO and ZnO: 64% off on average (our mark is 40%), and 12 are too large in size; 16 of 18 have the right sign. This missed our marks.", "The crystals' ionisation energies in HSE06, one-shot or self-consistent, against 9 from photoemission on oxides and GaN: 7% off on average (our mark is 10%), and 3 are too large in size; the changes between them are 71% off (mark 50%), and 24 of 27 go the right way. This missed our marks.", "A search with twice the effort, from another seed, found a lower form, by over 0.02 J/m², in 0 of 40 bare films that keep their phase. The largest gain was 0.00 J/m², or 0% of their mean surface energy.", "The records give the forms so found, but a film with no such start may have missed as much.", "In PBEsol, Quantum ESPRESSO's energies for each area differ from VASP's by 1.1% on average, in 82 of our bare films.", "On average over the 348 of our bare HfO2 films that had both, one-shot HSE06 differs from self-consistent HSE06 by 0.3% in the energy for each area, +0.05 eV (+0.6%) in the ionisation energy and +0.13 eV (+2.5%) in the gap.", "Another code, our DFT code, with its own PAW files, puts the polar, antipolar and tetragonal crystals' r²SCAN+rVV10 energies over the monoclinic's within 2.1 meV per cation of VASP's, and within 3.5%."], "thickness_at_the_crystal's_density_nm": 1.6, "r²SCAN+rVV10_phase": "Of the 42 bonds that its middle has as cut, it has broken 0, and it has made 0 new. As vectors they lie 0.09 Å from the crystal's. The coordination there is 6.7. So it keeps its phase.", "energies": {"about": "The film's energy over that of its crystal under the same strain, for the area of its two faces, so it's their mean.", "surface_energy_J_per_m2": {"r²SCAN+rVV10": 2.056, "r²SCAN": 1.749, "PBEsol": 1.68, "LDA": 1.973, "one-shot HSE06": 1.564, "HSE06": 1.554, "spread_as_percent_of_the_main_value": 24}, "the_compound's_usual_phase": "monoclinic (P2₁/c)", "the_film's_energy_over_that_phase's_crystal_meV_per_cation": {"r²SCAN+rVV10": 634.9, "r²SCAN": 591.5, "PBEsol": 554.5, "LDA": 577.2, "one-shot HSE06": 551.0, "HSE06": 549.3}, "its_own_crystal's_part_of_that_meV_per_cation": {"r²SCAN+rVV10": 126.5, "r²SCAN": 159.0, "PBEsol": 138.9, "LDA": 89.3, "one-shot HSE06": 164.3, "HSE06": 165.0}}, "r²SCAN+rVV10_stress": {"about": "The film's stress beyond its crystal's, as the mean of its two faces. It's positive where a face would shrink, and x is along the cell's first axis.", "surface_stress_N_per_m": {"xx": 0.73, "yy": 0.13, "xy": -5.23}, "the_crystal's_own_GPa": {"xx": -12.8, "yy": -12.89, "xy": 0.02}}, "r²SCAN+rVV10_polarisation": {"cations'_mean_shift_against_the_anions_along_x_y_and_the_normal_A": {"in_the_crystal": [0.0, -0.333, 0.0], "in_the_film's_middle": [0.006, -0.299, 0.0]}, "about_that_shift": "The film's is the crystal's, plus the mean change in each middle cation's offset from the centre of the 8 anions that are its nearest in the unstrained crystal.", "that_shift_in_the_middle_along_the_crystal's_as_percent_of_it": 90}, "levels_eV": {"the_top's_vacuum_over_the_bottom's": {"r²SCAN+rVV10": 0.0, "r²SCAN": 0.0, "PBEsol": 0.0, "LDA": 0.0, "HSE06": 0.0}, "about_the_edges": "Against the vacuum beside each face. The film's own edges are its last filled and first empty levels, wherever in the film they lie. The crystal's edges are those of the bulk, placed by the mean potential at the middle layers' cations, so they leave out surface states and confinement.", "the_film's_own_edges": {"r²SCAN+rVV10": {"top": {"ionisation_energy": 7.97, "electron_affinity": 3.52}, "bottom": {"ionisation_energy": 7.97, "electron_affinity": 3.52}, "gap": 4.45}, "one-shot HSE06": {"top": {"ionisation_energy": 8.74, "electron_affinity": 3.06}, "bottom": {"ionisation_energy": 8.74, "electron_affinity": 3.06}, "gap": 5.68}, "HSE06": {"top": {"ionisation_energy": 8.71, "electron_affinity": 3.13}, "bottom": {"ionisation_energy": 8.71, "electron_affinity": 3.13}, "gap": 5.58}}, "the_crystal's_edges": {"r²SCAN+rVV10": {"top": {"ionisation_energy": 8.17, "electron_affinity": 3.32}, "bottom": {"ionisation_energy": 8.17, "electron_affinity": 3.32}, "gap": 4.85}, "one-shot HSE06": {"top": {"ionisation_energy": 8.92, "electron_affinity": 2.84}, "bottom": {"ionisation_energy": 8.92, "electron_affinity": 2.84}, "gap": 6.07}, "HSE06": {"top": {"ionisation_energy": 8.93, "electron_affinity": 2.94}, "bottom": {"ionisation_energy": 8.93, "electron_affinity": 2.94}, "gap": 5.99}}}, "r²SCAN+rVV10_structure": {"about": "Coordinations are Hoppe's effective ones, with their weighted bond lengths. An anion's charge is Bader's, with its hydrogens'. A face's anions are those down to 1.2 Å under its outer layer of cations.", "space_group_within_0.05_A": "Pc", "its_cut_leaves_two_like_faces": true, "the_crystal": {"coordination": 6.8, "bond_A": 2.113, "bader_charge_e": 2.65, "anions": ["4 O on 3 cations at 2.09 Å, -1.32 e", "4 O on 4 cations at 2.15 Å, -1.33 e"]}, "layers_of_cations_from_the_top": {"coordination": [4.9, 6.4, 6.7, 6.7, 6.4, 4.9], "bond_A": [2.027, 2.093, 2.106, 2.106, 2.093, 2.027], "bader_charge_e": [2.57, 2.64, 2.64, 2.64, 2.64, 2.57]}, "spacings_between_them_A": [2.717, 2.689, 2.681, 2.689, 2.717], "their_changes_from_the_crystal's_percent": [1.8, 0.8, 0.5, 0.8, 1.8], "each_face's_anions_and_any_foreign_ones_inside": {"top": ["2 O on 2 cations at 1.99 Å, -1.26 e", "1 O on 3 cations at 2.04 Å, -1.29 e", "1 O on 4 cations at 2.19 Å, -1.33 e"], "bottom": ["2 O on 2 cations at 1.99 Å, -1.26 e", "1 O on 3 cations at 2.04 Å, -1.29 e", "1 O on 4 cations at 2.19 Å, -1.33 e"]}, "cell_A": [[4.864, 0.0, 0.0], [0.0, 4.887, 0.0], [0.0, 0.0, 29.6]], "fractional_positions": {"O": "0.4993 0.9903 0.7642; 0.0132 0.5403 0.7571; 0.9493 0.0860 0.7011; 0.4733 0.4968 0.6910; 0.4690 0.9981 0.6749; 0.9399 0.6037 0.6613; 0.0775 0.1163 0.6118; 0.5460 0.4978 0.5954; 0.5488 0.9984 0.5865; 0.0805 0.6229 0.5687; 0.9243 0.1254 0.5220; 0.4570 0.4978 0.5035; 0.4570 0.9978 0.4965; 0.9242 0.6254 0.4780; 0.0805 0.1229 0.4314; 0.5488 0.4984 0.4135; 0.5459 0.9978 0.4046; 0.0775 0.6163 0.3882; 0.9398 0.1037 0.3387; 0.4689 0.4980 0.3251; 0.4733 0.9968 0.3090; 0.9492 0.5860 0.2989; 0.0131 0.0402 0.2429; 0.4992 0.4902 0.2358", "Hf": "0.2607 0.2497 0.7319; 0.7395 0.7634 0.7239; 0.7380 0.2497 0.6422; 0.2705 0.7521 0.6301; 0.2727 0.2485 0.5515; 0.7337 0.7496 0.5391; 0.7337 0.2496 0.4609; 0.2727 0.7485 0.4485; 0.2705 0.2520 0.3699; 0.7379 0.7497 0.3578; 0.7394 0.2633 0.2761; 0.2607 0.7496 0.2681"}}, "run_times": ["a crystal's r²SCAN+rVV10 relaxation in VASP, with steps from PET-MAD, 2 runs (12 atoms): 430 to 897 s each on 8 vCPUs (AMD EPYC).", "a search of the faces with the learned potential PET-MAD, 2 runs (36 atoms): 137 to 336 s each on 16 vCPUs (AMD EPYC, Intel Xeon).", "a film's r²SCAN+rVV10 relaxation in VASP, with steps from PET-MAD (36 atoms): 740 s on 16 vCPUs (Intel Xeon).", "relaxations with the learned potential PET-MAD, 2 runs (36 atoms): 60 to 73 s each on 8 vCPUs (AMD EPYC).", "a film's single points in VASP, in r²SCAN+rVV10, r²SCAN, PBEsol and the LDA, with Bader's charges by critic2 (36 atoms): 599 s on 16 vCPUs (Intel Xeon).", "a film's one-shot HSE06 single point in VASP, after one in r²SCAN+rVV10 (36 atoms): 319 s on 16 vCPUs (Intel Xeon).", "a film's HSE06 single point in VASP, after one in r²SCAN+rVV10 (36 atoms): 1,875 s on 32 vCPUs (AMD EPYC).", "a crystal's single points in VASP, in r²SCAN+rVV10, r²SCAN, PBEsol and the LDA, with Bader's charges by critic2, 3 runs (12 atoms): 124 to 257 s each on 8 vCPUs (AMD EPYC).", "a crystal's one-shot HSE06 single point in VASP, after one in r²SCAN+rVV10, 4 runs (12 atoms): 76 to 135 s each on 8 vCPUs (AMD EPYC).", "a crystal's HSE06 single point in VASP, after one in r²SCAN+rVV10, 2 runs (12 atoms): 544 to 750 s each on 16 vCPUs (AMD EPYC).", "a crystal's HSE06 single point in VASP, after one in r²SCAN+rVV10, 2 runs (12 atoms): 583 to 599 s each on 32 vCPUs (AMD EPYC).", "a crystal's r²SCAN+rVV10 relaxation in VASP, with steps from PET-MAD (12 atoms): 473 s on 16 vCPUs (AMD EPYC).", "a crystal's single points in VASP, in r²SCAN+rVV10, r²SCAN, PBEsol and the LDA, with Bader's charges by critic2 (12 atoms): 176 s on 16 vCPUs (AMD EPYC)."]}